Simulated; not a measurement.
{"material": "amorphous SiO₂/largely crystalline HfO₂ with an oxide layer of 50% Mg and 50% Po, at 10.9×10¹⁴ cations/cm²", "family": "thinner and thicker dipole layers between amorphous silica and largely crystalline hafnia", "design": {"dopant": "Mg", "codopant": "Po", "share": 50, "cations": 12}, "added_cations_1e14_per_cm2": {"Mg": 5.44, "Po": 5.44}, "method": "Learned potentials made this structure. NEP89 quenched the two films, and PET-MAD relaxed them, and then, with every mass set to 25 u, melted the middle of the stack at 5000 K, held it at 3200 K for 4.5 ps, cooled it to 1400 K in 9 ps and then to 100 K, and relaxed it. r²SCAN at 500 eV (PAW, Γ point, dipole correction) then relaxed it for up to 12 steps, towards 0.12 eV/Å. Atoms tagged 0 stayed where the potentials put them, and those tagged 2 moved as one body. The undoped stacks' and crystalline oxides' values were calculated beforehand in the DFT code, with the same PAW files. A threshold shift is the vacuum step of a blank, which is the same stack with a layer of HfO₂, less this stack's. The blank's layer has as many cations as this one. What HSE06 adds to the blank is taken from a blank with eight. No cell was tested for whether bonds still join the silica to the hafnia.", "check_against_measurements": "At this dose the method failed its check. With La, Al and Y, mean shifts from the blank were 0.37 V off, where predicting no shift gives 0.29, though the three came out in the measured order. From the stack with no layer, which wasn't the check's zero, they were 0.20 V off. The measured values were interpolated or scaled from other doses, and the other elements and quantities are unchecked at this one. Measured with Mg alone, in other stacks: −0.2 V (Ritzenthaler et al., ICICDT 2015) and −0.5 V (Sato et al., VLSI Symposium 2008), both at unknown doses. No measured shift was compared for Po.", "limits": "There is no silicon channel, gate metal or fixed charge, and the layer was put at the interface by hand. The potentials have no explicit long-range electrostatics. PET-MAD's energies favour large dipoles more than r²SCAN's do, so it probably exaggerates differences between layers. The slab's free faces can set its gap. The melt's height is fixed by an assumed volume for each oxide, which the added thickness mostly repeats.", "note": "This is one small glass. Its step scatters from glass to glass by 0.6 to 1.2 V, depending on the layer, so only the mean of many is a prediction. A state's shares are as the DFT code divides it among the atoms, and another division would give other shares.", "zero_of_the_shifts": "The blank only adds HfO₂ to HfO₂, which should shift nothing, yet its vacuum step lies 0.41 ± 0.05 V from that of the stack with no layer, for an unknown cause. So the zero of these shifts is unsure by about that much, and those from the blank were mostly more negative than the measured ones.", "threshold_shift_of_all_cells_V": {"mean": -0.661, "standard_error": 0.072, "cells": 127, "mean_from_the_stack_with_no_layer": -0.252}, "r2SCAN": {"vacuum_step_hafnia_less_silica_eV": -0.636, "slab_gap_eV": 3.146, "highest_filled_state_shares": {"O": 0.96, "Si": 0.0, "Hf": 0.04, "Po": 0.0, "Mg": 0.0}, "lowest_empty_state_shares": {"O": 0.49, "Si": 0.01, "Hf": 0.08, "Po": 0.4, "Mg": 0.02}, "threshold_shift_V": -1.389, "largest_force_left_eV_per_angstrom": 0.118, "dopants": {"Mg": {"effective_coordination_number": 4.07, "oxygen_bond_angstrom": 2.012, "share_of_its_oxygens_on_Si": 0.42, "share_of_its_oxygens_on_Hf": 0.62}, "Po": {"effective_coordination_number": 3.96, "oxygen_bond_angstrom": 2.11, "share_of_its_oxygens_on_Si": 0.27, "share_of_its_oxygens_on_Hf": 0.73}}, "Si_O_Si_bridges": 40, "oxygens_on_one_Si": 16, "O_O_bonds": 0}, "structure_from_the_learned_potentials": {"cell_angstrom": [10.5, 10.5, 30.0], "elements": "O Si Si Si O O O Si O O O O O O O Si O O Si Si O O Si O O Si O O Si O Si O Si O Si O O O Si O O O O O Si Si O O O Si O O O O Si O O Si O O O O O Si O Si O Si Si Si O O O O O Hf O Hf O O Hf Hf Hf Hf Hf O O O Hf O O O O Hf O Hf O O O O O O O O O O O O O Hf O Hf Hf O Hf Hf O O O O Hf Hf O O O Hf O O Hf O Hf Hf Hf O O O Hf O O O O Hf O O Po O O O O O O O Po Po Mg O Mg Mg O O Mg O O Po O O Po O Mg O Mg O O Po", "tags": "111010100110101011000100100011101000011111101111011010101000010100111010111121111111212121222221221212221222122122211111211122211122221122122121111111111111111111111111111111", "positions_angstrom": [[7.203, 5.384, 16.576], [5.529, 9.486, 10.012], [4.552, 5.589, 12.095], [6.634, 8.382, 7.463], [8.006, 6.577, 10.003], [3.826, 2.789, 8.778], [10.294, 8.372, 10.839], [9.465, 2.589, 8.231], [0.504, 2.255, 7.767], [1.38, 5.444, 16.465], [1.895, 7.583, 9.452], [0.215, 10.23, 7.725], [4.346, 8.347, 10.021], [9.564, 5.928, 6.044], [4.709, 0.311, 9.52], [0.152, 10.073, 6.089], [1.2, 5.5, 13.191], [7.645, 3.979, 10.922], [8.408, 1.641, 5.794], [4.251, 2.934, 7.239], [5.741, 6.997, 7.465], [3.637, 10.367, 17.372], [5.97, 5.375, 7.386], [7.142, 5.053, 6.322], [8.087, 7.442, 12.8], [5.689, 0.572, 6.056], [8.088, 7.968, 6.92], [10.138, 7.206, 8.354], [3.055, 3.002, 12.133], [4.248, 4.06, 12.527], [7.075, 5.33, 10.216], [8.391, 1.663, 7.429], [3.546, 1.448, 9.715], [6.766, 9.087, 8.906], [2.854, 0.858, 6.102], [1.548, 0.157, 5.43], [4.211, 0.313, 5.386], [1.893, 1.054, 9.816], [0.341, 7.184, 9.785], [6.1, 8.022, 15.119], [5.993, 3.652, 15.198], [0.9, 2.677, 16.785], [10.008, 3.825, 12.009], [4.683, 4.481, 6.939], [0.249, 10.388, 19.386], [3.013, 7.68, 10.599], [0.438, 8.214, 16.402], [9.338, 2.316, 9.836], [3.076, 2.492, 6.177], [8.864, 3.001, 11.254], [5.893, 5.75, 11.263], [6.43, 4.784, 8.822], [0.379, 5.786, 10.575], [9.149, 4.119, 7.835], [9.1, 7.795, 13.936], [2.651, 0.53, 7.712], [3.365, 6.224, 11.209], [9.586, 7.378, 6.821], [9.504, 0.503, 5.396], [8.792, 3.213, 5.396], [6.974, 1.133, 5.206], [9.876, 1.41, 14.675], [6.045, 9.573, 6.551], [8.57, 2.067, 14.049], [5.433, 1.809, 7.093], [8.686, 4.574, 6.341], [0.162, 8.082, 13.465], [0.721, 8.942, 12.132], [0.778, 4.822, 11.838], [1.196, 0.878, 8.346], [0.624, 10.465, 12.435], [10.424, 8.464, 5.924], [8.884, 4.89, 20.619], [4.526, 2.022, 21.152], [4.143, 9.574, 20.03], [5.299, 10.392, 18.511], [10.146, 1.21, 22.979], [3.412, 3.564, 20.364], [6.892, 10.472, 19.791], [8.852, 2.518, 17.618], [5.574, 3.786, 17.246], [7.008, 9.937, 15.671], [3.084, 0.494, 20.929], [7.714, 1.783, 19.159], [6.646, 4.989, 24.368], [0.414, 4.077, 19.057], [4.897, 8.941, 24.732], [1.548, 2.566, 21.169], [4.897, 7.573, 23.262], [8.653, 3.638, 14.579], [3.142, 3.738, 22.782], [6.646, 6.456, 22.973], [10.149, 3.738, 22.785], [10.145, 4.987, 24.37], [3.144, 1.209, 22.976], [2.856, 5.636, 17.747], [4.893, 3.691, 24.732], [1.398, 8.937, 24.734], [4.95, 4.66, 20.755], [10.145, 6.457, 22.977], [8.23, 7.449, 21.085], [1.398, 3.69, 24.744], [1.395, 0.88, 24.794], [8.396, 0.884, 24.793], [5.018, 7.47, 21.191], [8.392, 6.135, 24.791], [6.653, 3.736, 22.784], [4.897, 0.882, 24.786], [7.25, 1.279, 14.685], [4.896, 2.322, 23.261], [6.653, 8.986, 22.779], [2.22, 9.174, 16.624], [1.395, 7.572, 23.259], [1.395, 6.134, 24.791], [8.396, 7.574, 23.26], [10.133, 3.124, 20.66], [4.661, 5.638, 16.972], [9.657, 6.412, 18.317], [0.956, 0.088, 17.918], [5.097, 10.428, 14.893], [10.146, 10.234, 24.365], [2.592, 1.689, 17.253], [1.567, 7.627, 21.18], [1.916, 3.753, 11.316], [3.148, 6.458, 22.977], [6.648, 10.237, 24.364], [10.148, 8.986, 22.778], [6.038, 1.628, 17.821], [6.741, 5.302, 20.392], [1.3, 10.249, 20.575], [1.395, 2.325, 23.268], [8.398, 2.326, 23.266], [3.145, 10.234, 24.363], [8.401, 3.692, 24.743], [8.537, 10.375, 17.089], [2.9, 7.681, 18.194], [3.145, 4.986, 24.368], [6.65, 1.208, 22.974], [3.625, 3.68, 18.203], [4.898, 6.134, 24.794], [8.399, 8.94, 24.735], [3.258, 7.515, 20.272], [3.145, 8.986, 22.777], [6.517, 6.698, 19.098], [4.986, 1.963, 14.295], [2.298, 8.483, 11.857], [4.74, 6.337, 13.531], [8.586, 9.019, 14.881], [9.825, 1.2, 19.646], [8.378, 1.96, 12.425], [3.826, 1.907, 11.24], [9.921, 8.939, 19.189], [4.562, 8.384, 13.859], [9.158, 8.264, 17.317], [1.148, 1.04, 13.913], [9.265, 6.481, 14.948], [0.974, 6.511, 14.773], [6.049, 7.013, 17.22], [2.694, 2.244, 13.525], [2.979, 8.01, 15.146], [6.63, 8.663, 20.772], [6.774, 3.775, 18.964], [1.876, 0.381, 15.627], [9.986, 6.659, 20.354], [8.265, 2.447, 21.03], [3.005, 1.568, 19.244], [10.074, 4.228, 17.186], [4.112, 2.406, 16.083], [7.856, 8.168, 11.046], [6.194, 9.059, 17.388], [10.06, 1.11, 16.636], [2.722, 5.577, 19.78], [6.319, 9.412, 11.391], [7.376, 5.251, 14.561]]}, "structure_after_r2SCAN": {"cell_angstrom": [10.5, 10.5, 30.0], "elements": "O Si Si Si O O O Si O O O O O O O Si O O Si Si O O Si O O Si O O Si O Si O Si O Si O O O Si O O O O O Si Si O O O Si O O O O Si O O Si O O O O O Si O Si O Si Si Si O O O O O Hf O Hf O O Hf Hf Hf Hf Hf O O O Hf O O O O Hf O Hf O O O O O O O O O O O O O Hf O Hf Hf O Hf Hf O O O O Hf Hf O O O Hf O O Hf O Hf Hf Hf O O O Hf O O O O Hf O O Po O O O O O O O Po Po Mg O Mg Mg O O Mg O O Po O O Po O Mg O Mg O O Po", "tags": "111010100110101011000100100011101000011111101111011010101000010100111010111121111111212121222221221212221222122122211111211122211122221122122121111111111111111111111111111111", "positions_angstrom": [[7.308, 5.668, 16.469], [5.528, 9.522, 9.976], [4.618, 5.734, 12.02], [6.634, 8.382, 7.463], [8.025, 6.668, 9.867], [3.826, 2.789, 8.778], [10.4, 8.523, 10.75], [9.465, 2.589, 8.231], [0.504, 2.255, 7.767], [1.481, 5.736, 16.387], [1.933, 7.627, 9.348], [0.215, 10.23, 7.725], [4.38, 8.369, 9.891], [9.564, 5.928, 6.044], [4.716, 0.35, 9.516], [0.152, 10.073, 6.089], [1.284, 5.573, 13.165], [7.747, 4.136, 10.92], [8.408, 1.641, 5.794], [4.251, 2.934, 7.239], [5.741, 6.997, 7.465], [3.716, 10.657, 17.27], [5.97, 5.375, 7.386], [7.142, 5.053, 6.322], [8.206, 7.537, 12.679], [5.689, 0.572, 6.056], [8.088, 7.968, 6.92], [10.138, 7.206, 8.354], [3.142, 3.142, 12.065], [4.37, 4.18, 12.406], [7.121, 5.419, 10.155], [8.391, 1.663, 7.429], [3.543, 1.467, 9.717], [6.766, 9.087, 8.906], [2.854, 0.858, 6.102], [1.548, 0.157, 5.43], [4.211, 0.313, 5.386], [1.897, 1.066, 9.815], [0.387, 7.276, 9.748], [6.171, 8.212, 15.002], [6.043, 3.951, 15.076], [0.968, 2.964, 16.664], [10.128, 3.864, 11.949], [4.683, 4.481, 6.939], [0.315, 10.692, 19.261], [3.051, 7.728, 10.487], [0.511, 8.526, 16.277], [9.332, 2.341, 9.834], [3.076, 2.492, 6.177], [8.925, 3.103, 11.223], [5.987, 5.911, 11.232], [6.43, 4.784, 8.822], [0.416, 5.915, 10.596], [9.149, 4.119, 7.835], [9.19, 7.966, 13.822], [2.651, 0.53, 7.712], [3.42, 6.28, 11.095], [9.586, 7.378, 6.821], [9.504, 0.503, 5.396], [8.792, 3.213, 5.396], [6.974, 1.133, 5.206], [9.959, 1.649, 14.595], [6.045, 9.573, 6.551], [8.633, 2.302, 14.013], [5.433, 1.809, 7.093], [8.686, 4.574, 6.341], [0.262, 8.217, 13.355], [0.831, 9.083, 12.038], [0.857, 4.915, 11.804], [1.196, 0.878, 8.346], [0.787, 10.6, 12.378], [10.424, 8.464, 5.924], [8.98, 5.208, 20.5], [4.596, 2.344, 21.025], [4.208, 9.916, 19.917], [5.383, 10.692, 18.399], [10.221, 1.527, 22.864], [3.497, 3.901, 20.279], [6.977, 10.782, 19.66], [8.909, 2.852, 17.526], [5.647, 4.08, 17.161], [7.106, 10.167, 15.524], [3.138, 0.833, 20.82], [7.772, 2.119, 19.067], [6.721, 5.306, 24.252], [0.534, 4.367, 18.962], [4.973, 9.258, 24.617], [1.626, 2.853, 21.057], [4.973, 7.89, 23.147], [8.717, 3.888, 14.474], [3.217, 4.055, 22.667], [6.721, 6.773, 22.858], [10.225, 4.055, 22.67], [10.221, 5.304, 24.255], [3.219, 1.526, 22.861], [2.964, 5.955, 17.661], [4.968, 4.008, 24.617], [1.474, 9.254, 24.618], [5.046, 4.984, 20.652], [10.22, 6.774, 22.862], [8.306, 7.77, 20.976], [1.473, 4.008, 24.629], [1.47, 1.197, 24.679], [8.471, 1.201, 24.678], [5.102, 7.788, 21.056], [8.468, 6.452, 24.676], [6.728, 4.053, 22.669], [4.972, 1.199, 24.671], [7.316, 1.563, 14.685], [4.972, 2.64, 23.146], [6.729, 9.303, 22.664], [2.308, 9.448, 16.524], [1.471, 7.889, 23.144], [1.47, 6.451, 24.676], [8.472, 7.891, 23.144], [10.212, 3.432, 20.563], [4.753, 5.95, 16.859], [9.816, 6.718, 18.219], [1.029, 0.393, 17.794], [5.189, 10.651, 14.718], [10.221, 10.551, 24.25], [2.655, 1.961, 17.153], [1.59, 7.9, 21.054], [2.012, 3.886, 11.235], [3.223, 6.775, 22.862], [6.724, 10.554, 24.248], [10.223, 9.304, 22.663], [6.088, 1.948, 17.74], [6.829, 5.646, 20.303], [1.386, 10.519, 20.425], [1.47, 2.642, 23.153], [8.473, 2.644, 23.151], [3.22, 10.551, 24.248], [8.476, 4.009, 24.628], [8.632, 10.615, 16.912], [2.981, 8.004, 18.092], [3.22, 5.303, 24.253], [6.725, 1.525, 22.859], [3.726, 4.012, 18.102], [4.973, 6.451, 24.679], [8.475, 9.258, 24.62], [3.324, 7.867, 20.184], [3.22, 9.303, 22.662], [6.647, 7.013, 18.963], [5.046, 2.216, 14.235], [2.387, 8.566, 11.745], [4.744, 6.529, 13.427], [8.646, 9.232, 14.683], [9.896, 1.504, 19.51], [8.392, 2.111, 12.404], [3.847, 1.958, 11.23], [9.972, 9.26, 19.058], [4.643, 8.582, 13.761], [9.261, 8.526, 17.22], [1.221, 1.25, 13.836], [9.345, 6.694, 14.878], [1.086, 6.717, 14.671], [6.135, 7.311, 17.095], [2.806, 2.451, 13.493], [3.066, 8.267, 15.043], [6.727, 9.002, 20.67], [6.836, 4.104, 18.862], [2.003, 0.645, 15.518], [10.061, 6.987, 20.271], [8.346, 2.758, 20.918], [3.055, 1.893, 19.125], [10.204, 4.525, 17.118], [4.201, 2.67, 16.004], [7.82, 8.224, 10.943], [6.266, 9.364, 17.242], [10.095, 1.423, 16.568], [2.825, 5.917, 19.682], [6.267, 9.429, 11.384], [7.453, 5.486, 14.486]]}, "run_times": ["melt and quench of 2 cells with the learned potential PET-MAD, 64 runs (174 atoms): 2,159 to 5,844 s each on 4 vCPUs (AMD EPYC, Intel Xeon).", "r²SCAN relaxation, 128 runs (174 atoms): 508 to 2,954 s each on 16 vCPUs (AMD EPYC, Intel Xeon).", "HSE06 single point, 4 runs (174 atoms): 959 to 1,443 s each on 16 vCPUs (AMD EPYC)."]}